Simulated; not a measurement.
{"formula": "Ag2MgP2S6", "space_group": "C2/c", "property": "orbital make-up of the electronic states", "method": {"name": "r²SCAN, with Löwdin's projections of the states", "program": "our DFT code", "known_error": "In our tests on 61 crystals, our DFT code and VASP agreed within 0.05 eV on a centre and 1 point on a share nine times in ten, but another choice of orbitals often changes a share by 10 to 60% of itself, and typically moves a centre by 0.1 eV, or by 0.3 for an early metal's d and 0.7 for a metal's p."}, "notes": ["Our DFT code projects the states on free atoms' orbitals, made orthogonal by Löwdin's method, and our own script averages over energy, so counts and shares are approximate.", "A shell's centre is the mean energy of the middle 80% of its filled states, over all its element's atoms, and its marks are the means around their 10% and 90% points. Its count includes its share of the bonds, so a formally empty shell has one too.", "Energies are from the valence-band top, and states are counted down to −12 eV, or −17 for P 3p and S 3p. A shell may have gaps between its marks, so its centre is a mean and needn't be a level. Weight in a distant band can pull a mark far out, and the centre too.", "The shares of the highest filled and the lowest empty state are means over any states that are degenerate with them. Those within 0.3 eV can differ, since a flatter band nearby can outweigh that state.", "The remaining notes are on the crystal's structure and ground state.", "r²SCAN puts Cu's and Ag's filled d levels too high, so such a compound's gap is typically 0.6 to 1.1 eV too narrow, and can close."], "caution": "Some of these results are doubtful; see the notes after them.", "values": {"filled_shells": {"Ag 4d": {"electrons_per_atom": 9.8, "centre_eV": -2.82, "lower_mark_eV": -4.0, "upper_mark_eV": -1.0}, "P 3p": {"electrons_per_atom": 2.9, "centre_eV": null, "lower_mark_eV": null, "upper_mark_eV": -2.3}, "S 3p": {"electrons_per_atom": 4.7, "centre_eV": -2.59, "lower_mark_eV": -6.0, "upper_mark_eV": -0.5}}, "shares_within_0.3_eV_of_the_valence_band_top_percent": {"S 3p": 77, "Ag 4d": 19, "P 3p": 1, "the rest": 3}, "shares_within_0.3_eV_of_the_conduction_band_bottom_percent": {"S 3p": 21, "P 3p": 9, "Ag 4d": 1, "the rest": 68}, "shares_of_the_highest_filled_state_percent": {"S 3p": 79, "Ag 4d": 16, "P 3p": 2, "the rest": 3}, "shares_of_the_lowest_empty_state_percent": {"S 3p": 9, "P 3p": 9, "Ag 4d": 2, "the rest": 80}}, "structure": {"cell": {"a": 6.351, "b": 10.988, "c": 13.746, "beta": 98.8}, "sites": [["Ag", "8f", 0.0402, 0.0835, 0.3619], ["Mg", "4e", 0, 0.4183, 0.25], ["P", "8f", 0.0295, 0.2495, 0.8327], ["S", "8f", 0.0663, 0.4149, 0.6234], ["S", "8f", 0.1478, 0.1115, 0.622], ["S", "8f", 0.1526, 0.2775, 0.1253]], "relaxed_in": "r²SCAN", "starting_structure": "a calculated one from the Materials Project"}, "ground_state": {"method": "r²SCAN", "program": "our DFT code", "energy_above_hull_meV_per_atom": 0, "magnetic_order": "none"}, "notes_on_the_results": {"notes": ["Part of P 3p lies far down, among the s bands, which pull its lower mark down to −13.1 eV, and can pull its centre too, which comes out at −7.11 eV, so neither is given as a value.", "The rest of the states lies in shells that aren't named, such as most elements' outer s, or in no orbital, as between the atoms. At the conduction-band bottom it is so large that the named shells are a poor description. Most metals' empty p shells aren't projected on, so their neighbours' counts and shares take in part of that weight.", "The remaining notes are on the crystal's structure and ground state.", "The crystal's relaxation moved far from the starting structure."]}, "run_times": {"this_property": ["Our DFT code, r²SCAN single point with density of states (22 atoms, 75 k-points, 400-point k-mesh for the density of states): 50 s on 16 vCPUs (AMD EPYC)."]}}